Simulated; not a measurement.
{"formula": "LiAl(PO4)F", "space_group": "P-1", "property": "electric field gradients and quadrupole couplings", "method": {"name": "r²SCAN", "program": "dft", "known_error": "In our tests on 74 crystals, 83 quadrupole couplings of various elements lay typically 10% from the measured ones, and within 25% four times in five, though small ones can be far off."}, "notes": ["The gradients are for atoms at rest. Vzz is the tensor's principal value of largest size. A coupling is the size of eQVzz/h, for the isotope's tabulated quadrupole moment Q (Stone, IAEA, INDC(NDS)-0833, 2021). A site's number counts its element's sites in the structure's order.", "The remaining notes are on the crystal's structure and ground state.", "The gap in r²SCAN is typically 20 to 30% too narrow, by our tests."], "caution": "Some of these results are doubtful; see the notes after them.", "structure": {"cell": {"a": 5.067, "b": 5.139, "c": 6.921, "alpha": 107.67, "beta": 107.46, "gamma": 98.44}, "sites": [["Li", "2i", 0.2734, 0.6238, 0.2593], ["Al", "1a", 0, 0, 0], ["Al", "1b", 0, 0, 0.5], ["P", "2i", 0.3248, 0.6467, 0.7491], ["O", "2i", 0.1185, 0.6806, 0.8744], ["O", "2i", 0.2553, 0.7889, 0.5809], ["O", "2i", 0.2994, 0.3307, 0.6368], ["O", "2i", 0.3618, 0.2361, 0.0973], ["F", "2i", 0.0904, 0.9262, 0.2528]], "relaxed_in": "r²SCAN", "starting_structure": "a calculated one from the Materials Project"}, "values": {"sites": {"Li": {"Vzz_1e21_V_per_m2": -0.132, "asymmetry": 0.92, "isotope": "7Li", "quadrupole_coupling_size_MHz": 0.128, "highest_NQR_line_MHz": 0.072}, "Al1": {"Vzz_1e21_V_per_m2": 1.91, "asymmetry": 0.25, "Vzz_axis": "towards a neighbouring F", "isotope": "27Al", "quadrupole_coupling_size_MHz": 6.78, "highest_NQR_line_MHz": 2.01}, "Al2": {"Vzz_1e21_V_per_m2": 2.08, "asymmetry": 0.41, "Vzz_axis": "towards a neighbouring F", "isotope": "27Al", "quadrupole_coupling_size_MHz": 7.39, "highest_NQR_line_MHz": 2.15}, "P": {"Vzz_1e21_V_per_m2": -0.56, "asymmetry": 0.9}, "O1": {"Vzz_1e21_V_per_m2": 9.62, "asymmetry": 0.23, "isotope": "17O", "quadrupole_coupling_size_MHz": 5.95, "highest_NQR_line_MHz": 1.77}, "O2": {"Vzz_1e21_V_per_m2": 9.99, "asymmetry": 0.31, "isotope": "17O", "quadrupole_coupling_size_MHz": 6.18, "highest_NQR_line_MHz": 1.82}, "O3": {"Vzz_1e21_V_per_m2": 9.8, "asymmetry": 0.31, "isotope": "17O", "quadrupole_coupling_size_MHz": 6.07, "highest_NQR_line_MHz": 1.79}, "O4": {"Vzz_1e21_V_per_m2": 10.4, "asymmetry": 0.03, "isotope": "17O", "quadrupole_coupling_size_MHz": 6.42, "highest_NQR_line_MHz": 1.93}, "F": {"Vzz_1e21_V_per_m2": 9.01, "asymmetry": 0.69}}}, "ground_state": {"method": "r²SCAN", "program": "dft", "energy_above_hull_meV_per_atom": 0, "magnetic_order": "none"}, "notes_on_the_results": {"notes": ["By Löwdin's projections, Al1's p orbital along the axis of Vzz holds 0.36 electrons, and the two across it 0.43 each on average; Al2's p orbital along the axis of Vzz holds 0.35 electrons, and the two across it 0.42 each on average. These counts move charge from anions to cations, so they compare only between sites with like neighbours, and to about 0.03 electron. In our tests an imbalance of under 0.2 electron followed the gradient poorly.", "Where the asymmetry is near 1, Vzz's sign and axis say little."]}, "run_times": {"this_property": ["r²SCAN single point with electric field gradients (16 atoms, 280 k-points): 11 s on 16 vCPUs (Intel Xeon).", "r²SCAN single point (16 atoms, 280 k-points): 12 s on 16 vCPUs (Intel Xeon).", "Together these used 6.1 vCPU-minutes."]}}